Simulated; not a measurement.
{"material": "amorphous SiO₂/largely crystalline HfO₂ with an oxide layer of 75% Ca and 25% Ti", "family": "dipole layers between amorphous silica and largely crystalline hafnia", "design": {"dopant": "Ti", "codopant": "Ca", "share": 75}, "added_cations_1e14_per_cm2": {"Ca": 5.44, "Ti": 1.81}, "method": "Learned potentials made this structure. NEP89 quenched the two films, and PET-MAD relaxed them, and then, with every mass set to 25 u, melted the middle of the stack at 5000 K, held it at 3200 K for 4.5 ps, cooled it to 1400 K in 9 ps and then to 100 K, and relaxed it. r²SCAN at 500 eV (PAW, Γ point, dipole correction) then relaxed it for up to 12 steps, towards 0.12 eV/Å. Atoms tagged 0 stayed where the potentials put them, and those tagged 2 moved as one body. The undoped stacks' and crystalline oxides' values were calculated beforehand in the DFT code, with the same PAW files. A threshold shift is the vacuum step of a blank, which is the same stack with a layer of HfO₂, less this stack's.", "check_against_measurements": "This method missed its check: for six elements, differences between mean shifts were 0.32 V off, where 0.25 was allowed and predicting no change gives 0.44. That supports a large change's direction, and not its size. The other quantities are unchecked. No measured shift was compared for Ca. Measured with Ti alone, in other stacks: about +0.25 V for 1 nm of its oxide (Maeng et al., Applied Physics Letters 96, 082905, 2010).", "limits": "There is no silicon channel, gate metal or fixed charge, and the layer was put at the interface by hand. The potentials have no explicit long-range electrostatics. PET-MAD's energies favour large dipoles more than r²SCAN's do, so it probably exaggerates differences between layers. The slab's free faces can set its gap. The melt's height is fixed by an assumed volume for each oxide, which the added thickness mostly repeats.", "note": "This is one small glass. Its step scatters from glass to glass by 0.6 to 1.2 V, depending on the layer, so only the mean of many is a prediction. A state's shares are as the DFT code divides it among the atoms, and another division would give other shares.", "zero_of_the_shifts": "The blank only adds HfO₂ to HfO₂, which should shift nothing, yet its vacuum step lies 0.26 ± 0.05 V from that of the stack with no layer, for an unknown cause. So the zero of these shifts is unsure by about that much, and those from the blank were mostly more negative than the measured ones.", "threshold_shift_of_all_cells_V": {"mean": -0.563, "standard_error": 0.072, "cells": 128, "mean_from_the_stack_with_no_layer": -0.298}, "r2SCAN": {"vacuum_step_hafnia_less_silica_eV": -0.46, "slab_gap_eV": 3.769, "highest_filled_state_shares": {"Si": 0.0, "O": 0.95, "Hf": 0.03, "Ca": 0.01, "Ti": 0.0}, "lowest_empty_state_shares": {"Si": 0.0, "O": 0.21, "Hf": 0.05, "Ca": 0.02, "Ti": 0.72}, "threshold_shift_V": -1.373, "largest_force_left_eV_per_angstrom": 0.099, "dopants": {"Ca": {"effective_coordination_number": 5.09, "oxygen_bond_angstrom": 2.36, "share_of_its_oxygens_on_Si": 0.52, "share_of_its_oxygens_on_Hf": 0.56}, "Ti": {"effective_coordination_number": 5.09, "oxygen_bond_angstrom": 1.93, "share_of_its_oxygens_on_Si": 0.27, "share_of_its_oxygens_on_Hf": 0.73}}, "Si_O_Si_bridges": 43, "oxygens_on_one_Si": 10, "O_O_bonds": 0}, "structure_from_the_learned_potentials": {"cell_angstrom": [10.5, 10.5, 29.0], "elements": "Si O O O O Si O Si O O O O O O O O Si O O O O Si Si O Si Si Si Si O O O O O O O O O Si O O O Si Si O O O Si O Si Si Si Si O O Si O O O O O O O Si Si O O Si Si O Si O O Hf O O O Hf O O Hf O Hf Hf Hf O O O Hf Hf Hf O O O O O O O O O O O Hf O Hf Hf O O O Hf Hf O Hf O Hf O O O O O Hf Hf O O O O O Hf O O O O Hf Hf O Hf O O O O O O O Hf Hf O O O Ca Ca O O Ti O Ti Ca Ca Ca Ca O O O O", "tags": "111110011001101000000000011101110111111111001001100110110110101100000001212111111121211212121212122122221121111111212222212221112212211122221222111111111111111111", "positions_angstrom": [[2.628, 9.757, 11.156], [9.218, 6.668, 11.085], [8.23, 0.583, 14.04], [2.574, 8.132, 11.142], [4.051, 10.364, 10.573], [8.188, 0.898, 6.959], [1.486, 5.811, 5.311], [3.729, 0.794, 13.479], [5.588, 4.001, 13.97], [5.612, 6.841, 7.307], [10.018, 4.666, 8.57], [9.209, 3.904, 11.018], [10.469, 5.255, 12.889], [2.063, 1.444, 7.931], [8.802, 9.2, 10.507], [3.98, 1.221, 5.982], [5.26, 0.381, 6.553], [0.76, 6.857, 7.626], [5.217, 0.581, 8.153], [10.128, 4.132, 6.063], [8.543, 2.496, 7.286], [6.962, 6.324, 8.106], [1.515, 7.2, 6.22], [6.756, 0.891, 6.147], [4.861, 9.972, 9.261], [2.615, 6.535, 10.834], [10.325, 2.667, 11.071], [9.317, 1.779, 13.893], [9.312, 0.175, 5.985], [5.181, 4.147, 11.312], [7.716, 8.181, 12.623], [3.982, 6.157, 10.049], [3.102, 7.544, 6.433], [10.259, 8.664, 12.747], [5.776, 6.68, 11.792], [2.607, 10.426, 12.627], [6.31, 9.502, 9.918], [1.438, 4.527, 12.683], [1.541, 10.304, 10.104], [0.012, 1.775, 9.67], [6.475, 5.571, 9.459], [5.439, 3.115, 12.561], [1.259, 4.335, 6.024], [4.125, 8.691, 8.568], [1.429, 5.943, 9.895], [7.865, 5.227, 7.24], [2.407, 1.551, 6.3], [6.302, 6.856, 14.45], [6.864, 6.822, 12.969], [0.943, 5.465, 8.447], [9.067, 4.085, 7.319], [7.778, 9.157, 9.253], [8.932, 3.241, 14.502], [0.387, 9.993, 7.85], [9.162, 8.173, 11.751], [3.374, 0.889, 18.075], [1.448, 0.438, 5.604], [9.828, 1.757, 12.326], [0.064, 1.134, 14.825], [7.754, 7.709, 8.538], [1.767, 3.984, 14.122], [8.077, 10.421, 8.305], [9.187, 5.259, 11.915], [5.368, 5.589, 10.654], [0.643, 8.482, 5.667], [5.111, 9.277, 6.228], [0.287, 9.986, 6.226], [4.492, 8.036, 7.111], [2.027, 2.975, 5.566], [0.948, 0.635, 8.851], [1.867, 4.512, 7.527], [3.628, 4.232, 18.048], [8.457, 9.618, 22.151], [6.794, 2.854, 16.204], [4.576, 9.611, 23.637], [6.16, 0.673, 17.777], [10.051, 0.865, 19.518], [8.697, 0.765, 17.958], [7.658, 9.014, 16.005], [2.43, 6.102, 18.063], [5.942, 6.08, 19.607], [4.931, 7.825, 19.491], [0.622, 0.856, 23.248], [2.12, 9.561, 18.326], [7.342, 0.869, 21.868], [5.971, 2.756, 19.314], [8.676, 7.837, 17.986], [5.874, 0.864, 23.261], [7.219, 4.512, 15.121], [3.214, 6.102, 22.157], [3.467, 9.63, 19.988], [1.767, 9.604, 23.675], [2.5, 5.676, 12.201], [4.576, 6.106, 23.639], [9.156, 6.071, 20.018], [1.769, 6.101, 23.676], [0.668, 9.649, 19.738], [7.022, 6.118, 23.689], [1.772, 2.603, 23.675], [0.658, 2.606, 19.844], [4.626, 4.362, 21.674], [0.625, 7.855, 23.252], [4.623, 0.859, 21.676], [0.624, 4.354, 23.251], [2.159, 2.677, 18.497], [3.093, 1.206, 14.926], [4.58, 2.614, 23.63], [1.627, 9.707, 16.297], [7.51, 2.436, 18.037], [9.928, 7.906, 19.542], [0.996, 4.69, 18.384], [4.815, 0.834, 19.466], [3.39, 6.123, 19.964], [9.848, 4.231, 19.483], [9.869, 0.868, 21.664], [3.519, 2.576, 20.076], [9.874, 7.863, 21.668], [4.627, 7.854, 21.679], [9.827, 9.618, 23.622], [5.873, 4.364, 23.263], [8.46, 6.118, 22.157], [3.527, 7.96, 17.968], [7.345, 7.866, 21.871], [7.022, 2.615, 23.683], [7.019, 9.615, 23.681], [8.666, 9.595, 19.964], [4.874, 4.451, 19.622], [5.998, 9.592, 19.765], [2.096, 0.854, 21.86], [9.828, 6.112, 23.63], [8.622, 2.55, 19.986], [8.458, 2.618, 22.152], [3.212, 9.605, 22.158], [0.936, 0.941, 17.964], [7.39, 9.558, 18.238], [1.02, 7.568, 18.373], [9.871, 4.366, 21.668], [2.1, 7.853, 21.867], [7.344, 4.371, 21.873], [2.096, 4.354, 21.862], [8.919, 3.869, 17.741], [9.83, 2.614, 23.624], [5.875, 7.861, 23.266], [3.212, 2.606, 22.153], [1.742, 2.827, 16.514], [8.739, 6.021, 15.618], [7.841, 5.451, 12.882], [6.826, 0.029, 12.21], [9.684, 9.366, 14.775], [5.09, 10.455, 13.727], [6.658, 2.163, 12.279], [7.603, 7.138, 16.532], [6.393, 5.644, 16.599], [1.529, 1.01, 15.934], [3.533, 3.837, 15.409], [6.434, 0.616, 15.436], [0.104, 4.403, 15.736], [4.604, 7.322, 15.961], [1.226, 3.396, 11.492], [4.05, 2.24, 12.77], [2.852, 5.96, 16.159], [6.071, 8.042, 17.709]]}, "structure_after_r2SCAN": {"cell_angstrom": [10.5, 10.5, 29.0], "elements": "Si O O O O Si O Si O O O O O O O O Si O O O O Si Si O Si Si Si Si O O O O O O O O O Si O O O Si Si O O O Si O Si Si Si Si O O Si O O O O O O O Si Si O O Si Si O Si O O Hf O O O Hf O O Hf O Hf Hf Hf O O O Hf Hf Hf O O O O O O O O O O O Hf O Hf Hf O O O Hf Hf O Hf O Hf O O O O O Hf Hf O O O O O Hf O O O O Hf Hf O Hf O O O O O O O Hf Hf O O O Ca Ca O O Ti O Ti Ca Ca Ca Ca O O O O", "tags": "111110011001101000000000011101110111111111001001100110110110101100000001212111111121211212121212122122221121111111212222212221112212211122221222111111111111111111", "positions_angstrom": [[2.612, 9.67, 11.102], [9.268, 6.493, 10.958], [8.413, 0.211, 13.887], [2.606, 8.05, 11.073], [4.001, 10.356, 10.528], [8.188, 0.898, 6.959], [1.486, 5.811, 5.311], [3.916, 0.515, 13.329], [5.741, 3.729, 13.816], [5.612, 6.841, 7.307], [10.018, 4.666, 8.57], [9.21, 3.738, 10.995], [10.529, 5.097, 12.813], [2.063, 1.444, 7.931], [8.821, 9.119, 10.476], [3.98, 1.221, 5.982], [5.26, 0.381, 6.553], [0.76, 6.857, 7.626], [5.217, 0.581, 8.153], [10.128, 4.132, 6.063], [8.543, 2.496, 7.286], [6.962, 6.324, 8.106], [1.515, 7.2, 6.22], [6.756, 0.891, 6.147], [4.861, 9.972, 9.261], [2.648, 6.449, 10.822], [10.35, 2.547, 10.998], [9.546, 1.356, 13.751], [9.312, 0.175, 5.985], [5.201, 3.983, 11.204], [7.814, 7.978, 12.518], [4.009, 6.061, 10.036], [3.102, 7.544, 6.433], [10.392, 8.429, 12.576], [5.77, 6.492, 11.844], [2.65, 10.248, 12.603], [6.313, 9.479, 9.894], [1.491, 4.363, 12.583], [1.508, 10.281, 10.107], [-0.033, 1.742, 9.561], [6.497, 5.55, 9.452], [5.539, 2.903, 12.395], [1.259, 4.335, 6.024], [4.125, 8.691, 8.568], [1.446, 5.9, 9.891], [7.865, 5.227, 7.24], [2.407, 1.551, 6.3], [6.43, 6.852, 14.419], [6.944, 6.654, 12.937], [0.943, 5.465, 8.447], [9.067, 4.085, 7.319], [7.784, 9.148, 9.233], [9.172, 2.798, 14.392], [0.387, 9.993, 7.85], [9.234, 7.992, 11.631], [3.454, 0.231, 17.8], [1.448, 0.438, 5.604], [9.961, 1.494, 12.167], [0.308, 0.638, 14.576], [7.754, 7.709, 8.538], [1.844, 3.652, 13.937], [8.077, 10.421, 8.305], [9.238, 5.118, 11.845], [5.386, 5.47, 10.639], [0.643, 8.482, 5.667], [5.111, 9.277, 6.228], [0.287, 9.986, 6.226], [4.492, 8.036, 7.111], [2.027, 2.975, 5.566], [0.948, 0.635, 8.851], [1.867, 4.512, 7.527], [3.708, 3.588, 17.793], [8.564, 8.935, 21.878], [6.88, 2.183, 15.962], [4.684, 8.928, 23.364], [6.252, 0.039, 17.554], [10.159, 0.205, 19.257], [8.807, 0.13, 17.706], [7.873, 8.583, 15.865], [2.502, 5.455, 17.853], [6.03, 5.427, 19.285], [5.036, 7.18, 19.222], [0.73, 0.174, 22.975], [2.207, 8.901, 18.062], [7.449, 0.186, 21.595], [6.059, 2.11, 19.069], [8.722, 7.184, 17.741], [5.981, 0.181, 22.989], [7.39, 3.864, 15.016], [3.321, 5.419, 21.884], [3.554, 8.966, 19.704], [1.875, 8.921, 23.403], [2.54, 5.563, 12.176], [4.684, 5.423, 23.366], [9.236, 5.402, 19.754], [1.876, 5.419, 23.403], [0.759, 8.99, 19.451], [7.129, 5.435, 23.417], [1.879, 1.92, 23.402], [0.74, 1.951, 19.584], [4.734, 3.679, 21.401], [0.732, 7.172, 22.98], [4.73, 0.176, 21.403], [0.731, 3.672, 22.978], [2.245, 2.038, 18.262], [3.407, 0.779, 14.857], [4.687, 1.931, 23.358], [1.751, 9.108, 16.005], [7.598, 1.768, 17.815], [9.989, 7.236, 19.265], [1.055, 4.05, 18.143], [4.9, 0.17, 19.2], [3.489, 5.452, 19.714], [9.91, 3.574, 19.221], [9.977, 0.186, 21.391], [3.614, 1.9, 19.803], [9.981, 7.18, 21.396], [4.734, 7.171, 21.406], [9.934, 8.935, 23.349], [5.98, 3.681, 22.991], [8.567, 5.435, 21.884], [3.601, 7.297, 17.719], [7.452, 7.183, 21.598], [7.13, 1.933, 23.411], [7.126, 8.933, 23.408], [8.774, 8.94, 19.706], [4.965, 3.799, 19.359], [6.089, 8.928, 19.518], [2.203, 0.172, 21.587], [9.935, 5.43, 23.357], [8.71, 1.878, 19.715], [8.565, 1.936, 21.88], [3.32, 8.922, 21.886], [1.036, 0.308, 17.685], [7.512, 8.925, 17.994], [1.088, 6.911, 18.106], [9.978, 3.683, 21.395], [2.207, 7.17, 21.594], [7.451, 3.688, 21.6], [2.203, 3.671, 21.589], [8.942, 3.262, 17.484], [9.937, 1.931, 23.351], [5.982, 7.179, 22.993], [3.319, 1.923, 21.88], [1.827, 2.25, 16.285], [8.796, 5.456, 15.451], [7.898, 5.289, 12.798], [7.086, -0.114, 12.037], [9.877, 8.936, 14.679], [5.276, 10.163, 13.386], [6.764, 1.992, 12.029], [7.599, 6.614, 16.212], [6.405, 5.085, 16.25], [1.744, 0.443, 15.721], [3.636, 3.264, 15.2], [6.562, -0.058, 15.241], [0.273, 3.975, 15.637], [4.568, 6.718, 15.711], [1.255, 3.301, 11.337], [4.168, 2.015, 12.702], [2.844, 5.33, 15.947], [6.137, 7.453, 17.404]]}, "run_times": ["melt and quench of 2 cells with the learned potential PET-MAD, 64 runs (162 atoms): 3,599 to 6,695 s each on 4 vCPUs (AMD EPYC, Intel Xeon).", "r²SCAN relaxation, 128 runs (162 atoms): 122 to 796 s each on 16 vCPUs (AMD EPYC, Intel Xeon).", "HSE06 single point, 4 runs (162 atoms): 448 to 781 s each on 16 vCPUs (AMD EPYC, Intel Xeon)."]}